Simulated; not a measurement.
{"formula": "CuMgZn2S4", "space_group": "I-42m", "property": "optical response and colour of a metal", "method": {"name": "r²SCAN", "program": "dft", "known_error": "In our tests on 21 metals, its reflectance near 633 nm missed the measured one by 4 percentage points in the median, but by 19 to 28 in copper, TiN and AuAl₂, and in an earlier test by 38 in VN."}, "notes": ["The spectrum is that of independent particles, without local fields or spin–orbit coupling. The free electrons' damping isn't calculated, but taken as 0.1 eV. The transitions between bands are smeared by 0.1 eV, and their lifetimes, which would smooth peaks and dips, are left out.", "A reflectance is a flat surface's at normal incidence, and the colour is that of its mirror reflection in daylight. They and ε are means over polarisations. The film is free-standing and has that mean ε, and the sunlight is AM1.5G. The sphere is far smaller than the wavelength, and a value for a range is a mean over photon energy.", "These are the figures of the magnetic order that is given, and can change much with that order. The plasma energy and colour can be far off if the moments are false.", "The lowest plasmon is taken as the first energy at which ε₁ rises through zero with an ε₂ under 2, or under 5 if that zero is sharp. The strongest peak of energy loss can lie far higher."], "caution": "The crystal's structure or ground state is in some doubt; see the notes after the results.", "values": {"unscreened_plasma_energy_of_free_electrons_eV": 2.03, "least_unscreened_plasma_energy_over_polarisations_eV": 1.92, "polarisation_of_plasmon_and_onset": "along c", "lowest_plasmon_eV": 1.11, "interband_onset_eV": null, "width_of_clear_window_above_plasmon_eV": 0.0, "reflectance_percent": {"450 nm": 14, "550 nm": 11, "633 nm": 9, "650 nm": 8}, "permittivity_at_633_nm": {"ε1": 3.2, "ε2": 0.79}, "interband_ε2": {"0.5 eV": 11, "0.75 eV": 3.3, "1 eV": 2.3, "1.25 eV": 2.4, "1.5 eV": 1.3, "2 eV": 0.72, "3 eV": 0.74, "5 eV": 3.1}, "colour_CIELAB": {"L*": 39, "a*": -2, "b*": -7, "C*": 7}, "sunlight_absorbed_by_an_opaque_piece_percent": 80, "daylight_through_a_10_nm_film_percent": 90, "width_of_hyperbolic_range_eV": 0.0, "absorption_of_a_small_sphere_in_water_um2_per_um3": {"400 to 700 nm": 3.4, "700 to 1350 nm": 12}, "mean_interband_ε2_from_800_to_2500_nm": 3.2}, "structure": {"cell": {"a": 5.368, "c": 11.012}, "sites": [["Cu", "2a", 0, 0, 0], ["Mg", "2b", 0, 0, 0.5], ["Zn", "4d", 0, 0.5, 0.25], ["S", "8i", 0.2375, 0.2375, 0.1276]], "relaxed_in": "r²SCAN", "starting_structure": "a calculated one from the Alexandria database"}, "ground_state": {"method": "r²SCAN", "program": "dft", "energy_above_hull_meV_per_atom": 91, "magnetic_order": "ferromagnetic", "kind_of_order_is_decided_in_this_method": false}, "notes_on_the_results": {"notes": ["The free electrons' plasma energy is 2.03 eV (1.9 across c and 2.2 along c). The plasmon is given for light polarised along c, where the crystal conducts best. With the transitions between bands, the lowest plasmon lies at 1.11 eV, where that polarisation's ε₁ rises through zero and ε₂, with the free electrons' part, is 1.8. By axis, the lowest plasmons are: none under 8 eV (a zero at 1.06 eV is too damped) across c and 1.11 eV along c.", "Up to 8 eV, the mean ε₂ of the transitions between bands has a local peak of 0.77 at 2.9 eV. For light polarised along c, the ε₂ of the transitions between bands is already over 1 at 0.3 eV, the lowest energy that is looked at, so no onset is given. But it falls under 1 higher up. Counting only energies below 5 eV, it stays there longest from 1.88 eV, and that stretch ends at 4.10 eV. It is over 1 at the plasmon, so no clear window, in which it would stay under 1, opens there.", "Between 0.5 and 5 eV, a small sphere of it in water absorbs with its most prominent peak at 0.88 eV, where its cross-section for each volume is 39 μm² per μm³ and ε is −4.0 + 2.0i for the polarisation that absorbs most. The sphere's plasmon needs ε₁ near −3.5 and a small ε₂.", "From 1.06 eV to 1.11 eV, ε₁ is negative for one polarisation and positive for another. But to count as hyperbolic it has to be larger in size than ε₂ in both, and no such range is 0.05 eV wide. Within that stretch it comes nearest at 1.10 eV, where ε is 0.14 + 3.3i across c and −0.11 + 1.8i along c.", "The remaining notes are on the crystal's structure and ground state.", "The magnetic order is undecided, since the lowest states are too close to rank with confidence. DFT often gives a metal weak moments that the real one lacks, so this one's may not be real."]}, "run_times": {"this_property": ["r²SCAN single point with independent-particle optics (8 atoms, 600 k-points, 86 bands, k·p interpolation between the k-points, spin-polarised): 2.1 min on 4 vCPUs (AMD EPYC)."]}}